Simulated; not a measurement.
{"formula": "Rb6HgS4", "space_group": "P6_3mc", "property": "spin–orbit splittings at the band edges", "method": {"name": "r²SCAN with spin–orbit coupling", "program": "dft", "known_error": "In our tests on 11 semiconductors with no atom heavier than tellurium, r²SCAN's split-off energies were typically 5% under the measured ones (in Carrier and Wei, arXiv:cond-mat/0403409), while its gaps are usually too narrow, and its spin splittings have had only one test against measurement (Sakano et al., arXiv:1205.3005)."}, "notes": ["The bands, and so the gap, were made self-consistent with spin–orbit coupling, with no atom moved.", "Coordinates of k are in the reciprocal axes of the conventional cell.", "The remaining notes are on the crystal's structure and ground state.", "The gap in r²SCAN+rVV10 is typically 20 to 30% too narrow, by our tests."], "values": {"r²SCAN_gap_without_the_coupling_eV": 2.01, "r²SCAN_gap_with_the_coupling_eV": 1.99, "valence_top_at": "near k = (0.08, 0.08, 0)", "conduction_bottom_at": "Γ", "valence_spin_splitting_meV": 15, "valence_spin_splitting_coefficient_α_eV_Å": 0.13, "conduction_spin_splitting_meV": 0, "conduction_spin_splitting_coefficient_α_eV_Å": "under 0.05"}, "structure": {"cell": {"a": 10.343, "c": 7.876}, "sites": [["Rb", "6c", 0.1488, 0.8512, 0], ["Rb", "6c", 0.4732, 0.5268, 0.3212], ["Hg", "2b", "1/3", "2/3", 0.6987], ["S", "2b", "1/3", "2/3", 0.0344], ["S", "6c", 0.1937, 0.8063, 0.5999]], "relaxed_in": "r²SCAN+rVV10", "starting_structure": "a calculated one from the Materials Project"}, "ground_state": {"method": "r²SCAN+rVV10", "program": "dft", "energy_above_hull_meV_per_atom": 0, "magnetic_order": "none"}, "notes_on_the_results": {"notes": ["Without the coupling, neither edge is a threefold level that lies clear of the other bands, so no split-off energy is given.", "Spins at the valence edge: the band's two branches lie 15 meV apart. The edge lies 0.101 Å⁻¹ from Γ, where time reversal makes them meet, and 6.0 meV higher than the band there. Near Γ they part by 2αk, with a linear coefficient α of 0.13 eV Å across [0 0 1] and next to nothing along it. The spins circle round the point at right angles to k, in Rashba's pattern. Their component along any one axis makes up at most 50% of their squared length, with each direction of k weighted by its splitting squared. Rashba's pattern makes up 100% of the spins' squared length, with the same weights.", "Spins at the conduction edge: the band's two branches lie within 1 meV of each other. Near Γ they have no splitting that is linear in k, or one with a coefficient under 0.05 eV Å. The fit gives about 0.018, which is too small to be resolved here."]}, "run_times": {"this_property": ["r²SCAN single point, 2 runs (22 atoms): 26 s (3×3×3 k-mesh) and 39 s (80 k-points) on 4 vCPUs (AMD EPYC).", "r²SCAN single point with band energies (22 atoms, 3×3×3 k-mesh, bands at 24 k-points): 18 s on 16 vCPUs (AMD EPYC).", "r²SCAN single point with band energies (22 atoms, 3×3×3 k-mesh, bands at 4 k-points): 31 s on 4 vCPUs (AMD EPYC).", "r²SCAN+SOC single point with band energies (22 atoms, 3×3×3 k-mesh, with a search for the band edges over many further k-points): 2.2 min on 16 vCPUs (AMD EPYC).", "Together these used 47 vCPU-minutes."]}}